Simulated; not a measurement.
{"formula": "ZnGa", "space_group": "C2/m", "property": "orbital make-up of the electronic states", "method": {"name": "r²SCAN, with Löwdin's projections of the states", "program": "our DFT code", "known_error": "In our tests on 61 crystals, our DFT code and VASP agreed within 0.05 eV on a centre and 1 point on a share nine times in ten, but another choice of orbitals often changes a share by 10 to 60% of itself, and typically moves a centre by 0.1 eV, or by 0.3 for an early metal's d and 0.7 for a metal's p."}, "notes": ["Our DFT code projects the states on free atoms' orbitals, made orthogonal by Löwdin's method, and our own script averages over energy, so counts and shares are approximate.", "A shell's centre is the mean energy of the middle 80% of its filled states, over all its element's atoms, and its marks are the means around their 10% and 90% points. Its count includes its share of the bonds, so a formally empty shell has one too.", "In our tests against measurement (in arXiv:1505.05245 and arXiv:2007.11150), r²SCAN put the d states of Zn and Cd 1.6 to 3.2 eV too high.", "Energies are from the Fermi level, and states are counted down to −17 eV. A shell may have gaps between its marks, so its centre is a mean and needn't be a level. Weight in a distant band can pull a mark far out, and the centre too.", "Densities of states are of both spins, and are converged to about 5%, except beside narrow peaks and in dips. Those at the Fermi level are averaged over about 0.1 eV, so beside a steep edge they take in its tail.", "The rest of the states lies in shells that aren't named, such as most elements' outer s, or in no orbital, as between the atoms. Most metals' empty p shells aren't projected on, so their neighbours' counts and shares take in part of that weight."], "caution": "The crystal's structure or ground state is in some doubt; see the notes after the results.", "structure": {"cell": {"a": 10.136, "b": 2.838, "c": 9.093, "beta": 92.7}, "sites": [["Zn", "4i", 0.1062, 0, 0.1279], ["Zn", "4i", 0.2747, 0, 0.3813], ["Ga", "4i", 0.369, 0, 0.1195], ["Ga", "4i", 0.4558, 0, 0.632]], "relaxed_in": "r²SCAN", "starting_structure": "a calculated one from the Alexandria database"}, "values": {"filled_shells": {"Zn 3d": {"electrons_per_atom": 10.0, "centre_eV": -7.87, "lower_mark_eV": -8.3, "upper_mark_eV": -7.4}, "Ga 4s": {"electrons_per_atom": 1.4, "centre_eV": -6.22, "lower_mark_eV": -10.2, "upper_mark_eV": -1.5}, "Ga 4p": {"electrons_per_atom": 2.6, "centre_eV": -4.07, "lower_mark_eV": -8.9, "upper_mark_eV": -0.8}}, "states_at_the_fermi_level_per_eV_per_atom": 0.27, "mean_states_per_eV_per_atom_in_ranges_from_the_fermi_level": {"−1.5 to 0 eV": 0.3, "−0.3 to 0 eV": 0.28, "0 to 0.3 eV": 0.28, "0 to 1.5 eV": 0.31}, "shares_at_the_fermi_level_percent": {"Ga 4p": 56, "Ga 4s": 15, "Zn 3d": 2, "the rest": 27}, "states_at_the_fermi_level_per_eV_per_atom_of_its_element": {"Zn 3d": 0.01, "Ga 4s": 0.08, "Ga 4p": 0.3}}, "ground_state": {"method": "r²SCAN", "program": "our DFT code", "energy_above_hull_meV_per_atom": 67, "magnetic_order": "none"}, "notes_on_the_results": {"notes": ["Within 1.5 eV of the Fermi level the density of states, per eV and atom and averaged over about 0.1 eV, is highest (0.35) at +1.05 eV. Within 1.5 eV of the Fermi level it is lowest (0.27) at the Fermi level.", "The remaining notes are on the crystal's structure and ground state.", "The crystal's relaxation moved far from the starting structure.", "The crystal's relaxation began in space group P-1 with 8 atoms in the primitive cell, and ended within 0.03 Å of the higher symmetry of space group C2/m.", "Another structure of this formula, one from Alexandria in space group Cmcm, lies 16 meV per atom below the crystal."]}, "run_times": {"this_property": ["Our DFT code, r²SCAN single point with density of states (8 atoms, 364 k-points, 2,496-point k-mesh for the density of states): 30 s on 16 vCPUs (AMD EPYC)."]}}